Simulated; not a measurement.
{"formula": "Ag5PuBr12", "space_group": "C2/m", "property": "altermagnetism and spin splitting", "method": {"name": "r²SCAN+rVV10", "program": "dft", "known_error": "Its classing of a given order agreed with a second analysis for all 137 antiferromagnets in our tests, so it is as sure as the calculated order and structure."}, "notes": ["The values leave out spin–orbit coupling.", "The remaining notes are on the crystal's structure and ground state.", "A partly filled 5f shell has several states in r²SCAN, and a calculation can end in one that is up to 0.1 eV per atom above the lowest, with another gap and another ranking of the magnetic orders.", "The moments on plutonium are the spins alone, without the orbital moment, which opposes the spin and is usually as large or larger. The real moments on plutonium, and their order, may be quite different, or they may vanish. With five 5f electrons plutonium's real moment is about 1 μB at most, and with six it is zero, so a larger spin here doesn't mean a larger real moment.", "r²SCAN puts the filled 5f levels of plutonium too high and the empty ones too low, so the real gap may be much wider than r²SCAN's, as it was by 1.5 to 2 eV in our tests of three dioxides.", "r²SCAN+rVV10 can choose the wrong magnetic order, or give one to a crystal that really has none."], "caution": "The crystal's structure or ground state is in some doubt; see the notes after the results.", "values": {"is_altermagnet": false, "largest_spin_moment_within_a_sphere_μB": 4.14}, "structure": {"cell": {"a": 6.688, "b": 12.122, "c": 12.561, "beta": 97.3}, "sites": [["Ag", "2a", 0, 0, 0], ["Ag", "4g", 0, 0.3332, 0], ["Ag", "4h", 0, 0.1621, 0.5], ["Pu", "2d", 0, 0.5, 0.5], ["Br", "4i", 0.1391, 0, 0.3634], ["Br", "4i", 0.2788, 0, 0.877], ["Br", "8j", 0.129, 0.3365, 0.3686], ["Br", "8j", 0.222, 0.1672, 0.1238]], "relaxed_in": "r²SCAN+rVV10", "starting_structure": "a calculated one from the Alexandria database"}, "ground_state": {"method": "r²SCAN+rVV10", "program": "dft", "energy_above_hull_meV_per_atom": 29, "magnetic_order": "antiferromagnetic"}, "notes_on_the_results": {"notes": ["In the calculated order, spins are parallel out to 6.69 Å, and opposed in all of the Pu–Pu pairs at 6.92 Å. The real crystal's pattern can be another.", "It isn't an altermagnet, since a translation takes one spin's atoms to the other's, which makes the two spins' bands the same at every k-point. None of the orders that were searched is one.", "The remaining notes are on the crystal's structure and ground state.", "The ground state's band edges weren't searched for again with spin–orbit coupling, so its gap with that may be too wide."]}}